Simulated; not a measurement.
{"formula": "Ag4CdGe2S7", "space_group": "Cc", "property": "surface energy and band edges", "of": {"face": "(2 0 -1)", "terminations": ["half a plane of Ag, with AgS2 at 0.56 Å beneath it as cut", "half a plane of Ag, with S at 0.13 Å beneath it as cut"]}, "method": {"name": "r²SCAN on a slab", "program": "dft"}, "notes": ["The cut leaves half of one plane on each side, and a face that ends in a whole plane can have very different values.", "The cut breaks 6.6 Ag–S (2.48 to 2.70 Å), 2.2 Ge–S (2.23 to 2.29 Å) and 1.1 Cd–S (2.57 Å) bonds per nm², for the two new faces together.", "The slab's two sides differ, so its energy and stress are their means, and any pair of numbers is in the order of the terminations.", "The slab is bare and stoichiometric. A learned potential (PET-OMat) chose its cut.", "The remaining notes are on the crystal's structure and ground state.", "r²SCAN puts Cu's and Ag's filled d levels too high, so such a compound's gap is typically 0.6 to 1.1 eV too narrow, and can close."], "caution": "Some of these results are doubtful; see the notes after them.", "values": {"mean_surface_energy_J_per_m2": null, "ionisation_energy_eV": null, "electron_affinity_eV": null}, "structure": {"cell": {"a": 17.568, "b": 6.834, "c": 10.588, "beta": 93.36}, "sites": [["Ag", "4a", 0, 0.1178, 0], ["Ag", "4a", 0.0683, 0.2998, 0.3547], ["Ag", "4a", 0.2182, 0.3148, 0.0744], ["Ag", "4a", 0.2752, 0.1703, 0.4543], ["Cd", "4a", 0.4275, 0.1697, 0.1657], ["Ge", "4a", 0.138, 0.1799, 0.711], ["Ge", "4a", 0.349, 0.3279, 0.7849], ["S", "4a", 0.046, 0.3245, 0.8143], ["S", "4a", 0.1098, 0.1252, 0.1656], ["S", "4a", 0.1636, 0.3421, 0.5412], ["S", "4a", 0.2445, 0.1722, 0.8571], ["S", "4a", 0.3185, 0.3591, 0.2557], ["S", "4a", 0.3895, 0.1852, 0.6127], ["S", "4a", 0.4398, 0.2917, 0.9379]], "relaxed_in": "r²SCAN", "starting_structure": "a calculated one from the Materials Project", "slab": {"atoms": 168, "thickness_A": 20.9, "surface_cell": {"a": 13.67, "b": 13.79, "gamma": 75.6}}}, "ground_state": {"method": "r²SCAN", "program": "dft", "energy_above_hull_meV_per_atom": 4, "magnetic_order": "none"}, "notes_on_the_results": {"notes": ["As cut, the slab has an electric field inside, from a polar cut or from charge that passes between its sides, and it wasn't relaxed. Another termination of this face needn't have one. Such a field tilts a slab's levels, and makes its energy depend on its thickness. So its figures are unreliable, and none is given as a value."], "on_the_method": {"known_error": "None applies, since it gives no value."}}, "run_times": {"this_property": ["The learned potential PET-OMat, first guess at the structure, which DFT may not use (28 atoms): 10 s on 4 vCPUs (AMD EPYC).", "The learned potential PET-OMat, screening and relaxations of candidate slabs, 7 runs: from 94 s (at most 128 atoms, 1 face) to 12 min (at most 128 atoms, 17 faces) on 16 vCPUs, summing to 29 min.", "r²SCAN single point, 37 runs: from 17 s (28 atoms, 36 k-points) to 15 min (168 atoms, 18 k-points, cell with vacuum) on 16 vCPUs (AMD EPYC), summing to 2.3 h.", "r²SCAN single point, 4 runs (28 atoms): from 32 s (18 k-points) to 46 s (24 k-points) on 4 vCPUs (AMD EPYC), summing to 2.8 min.", "r²SCAN relaxation in a fixed cell, 3 runs (cell with vacuum): from 2.0 min (84 atoms, 3 k-points, 9 steps) to 10 min (140 atoms, 12 k-points, 6 steps) on 16 vCPUs (AMD EPYC), summing to 23 min.", "r²SCAN single point with band energies, 2 runs: 20 s (28 atoms, 30 k-points, bands at 1 k-point) and 15 min (140 atoms, 24 k-points, bands at 11 k-points, cell with vacuum) on 16 vCPUs (AMD EPYC).", "r²SCAN single point with band energies (28 atoms, 15 k-points, bands at 1 k-point): 30 s on 4 vCPUs (AMD EPYC).", "HSE06 single point with band energies (28 atoms, 30 k-points, bands at 2 k-points): 93 s on 32 vCPUs (AMD EPYC).", "HSE06 single point (84 atoms, 6 k-points, cell with vacuum): 2.3 h on 32 vCPUs (Intel Xeon).", "Together these used 128 vCPU-hours.", "These runs were for 11 cuts of its faces together."]}}